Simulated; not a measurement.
{"formula": "Ca2Pt4AgSi3", "space_group": "P-4m2", "property": "plasma frequency and Fermi velocity", "method": {"name": "r²SCAN", "program": "The DFT code and BoltzTraP2 26.3.1", "known_error": "In our tests on 28 metals, its plasma frequencies missed the measured ones by 13% in the median and were mostly too high, most of all in the magnets Fe and FeSn, at 1.7 and 2.6 times the measured."}, "notes": ["BoltzTraP2 interpolated the bands from 288 irreducible k-points. The sums over the Fermi surface are at 300 K, without spin–orbit coupling. The plasma frequency is Drude's, unscreened. All electrons are taken to have one mean free path λ, which isn't calculated. Correlations that make electrons heavier are left out."], "values": {"plasma_frequency_eV": 4.71, "rms_fermi_velocity_1e5_m_per_s": 5.62, "resistivity_times_mean_free_path_1e-16_ohm_m2": 12.9, "lowest_plasma_frequency_eV": 3.87, "highest_plasma_frequency_eV": 5.09, "resistivity_times_mean_free_path_along_best_axis_1e-16_ohm_m2": 10.7, "resistivity_times_mean_free_path_along_worst_axis_1e-16_ohm_m2": 21.9}, "structure": {"cell": {"a": 4.189, "c": 10.329}, "sites": [["Ca", "2g", 0, 0.5, 0.2526], ["Pt", "1a", 0, 0, 0], ["Pt", "1b", 0.5, 0.5, 0], ["Pt", "2g", 0, 0.5, 0.6527], ["Ag", "1c", 0.5, 0.5, 0.5], ["Si", "1d", 0, 0, 0.5], ["Si", "2g", 0, 0.5, 0.876]], "relaxed_in": "r²SCAN", "starting_structure": "a calculated one from the Alexandria database"}, "ground_state": {"method": "r²SCAN", "program": "dft", "energy_above_hull_meV_per_atom": 82, "magnetic_order": "none"}, "notes_on_the_results": {"notes": ["The plasma frequency is 5.09 eV in the ab plane and 3.87 along c, with a root mean square of 4.71. On their own k-mesh, these sums have 0.49 states per eV and atom at the Fermi level.", "The resistivity times λ is 10.7 × 10⁻¹⁶ Ω m² in the ab plane and 21.9 along c, with a harmonic mean of 12.9."]}, "run_times": {"this_property": ["r²SCAN single point with band energies (10 atoms, 256 k-points, bands at 50 k-points): 19 s on 4 vCPUs (AMD EPYC).", "r²SCAN single point with band energies, 4 runs (10 atoms, 256 k-points): from 16 s (bands at 126 k-points) to 29 s (bands at 288 k-points) on 16 vCPUs, summing to 96 s.", "BoltzTraP2, band interpolation and Boltzmann transport, 3 runs (10 atoms): from 5 s (7 bands, 50 irreducible k-points) to 7 s (8 bands, 288 irreducible k-points) on 4 vCPUs (AMD EPYC), summing to 18 s.", "Together these used 28 vCPU-minutes."]}}